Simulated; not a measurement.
{"formula": "Li2TlAlTe4", "space_group": "I-4", "property": "spin–orbit splittings at the band edges", "method": {"name": "r²SCAN with spin–orbit coupling", "program": "dft", "known_error": "In our tests on 11 semiconductors with no atom heavier than tellurium, r²SCAN's split-off energies were typically 5% under the measured ones (in Carrier and Wei, arXiv:cond-mat/0403409), while its gaps are usually too narrow, and its spin splittings have had only one test against measurement (Sakano et al., arXiv:1205.3005)."}, "notes": ["The bands, and so the gap, were made self-consistent with spin–orbit coupling, with no atom moved.", "Coordinates of k are in the reciprocal axes of the conventional cell.", "The remaining notes are on the crystal's structure and ground state.", "The gap in r²SCAN+rVV10 is typically 20 to 30% too narrow, by our tests.", "With spin–orbit coupling a gap in r²SCAN+rVV10 is usually too narrow, so it needn't be nearer the real one than the gap without."], "values": {"r²SCAN_gap_without_the_coupling_eV": 1.25, "r²SCAN_gap_with_the_coupling_eV": 1.03, "valence_top_at": "Γ", "conduction_bottom_at": "near k = (0.01, 0, 1)", "valence_split_off_energy_eV": 0.83, "valence_spin_splitting_meV": 0, "valence_spin_splitting_coefficient_α_eV_Å": "under 0.05", "conduction_spin_splitting_meV": 7, "conduction_spin_splitting_coefficient_α_eV_Å": 0.25}, "structure": {"cell": {"a": 6.405, "c": 12.332}, "sites": [["Li", "2a", 0, 0, 0], ["Li", "2c", 0, 0.5, 0.25], ["Tl", "2b", 0, 0, 0.5], ["Al", "2d", 0, 0.5, 0.75], ["Te", "8g", 0.2316, 0.2496, 0.8671]], "relaxed_in": "r²SCAN+rVV10", "starting_structure": "a calculated one from the Open Quantum Materials Database"}, "ground_state": {"method": "r²SCAN+rVV10", "program": "dft", "energy_above_hull_meV_per_atom": 44, "magnetic_order": "none"}, "notes_on_the_results": {"notes": ["Without the coupling, the valence edge at Γ has three levels within 30 meV. With it, the second pair of levels there lies 19 meV lower than the first, and the third 841 meV lower. That fits one threefold level which the crystal field has split, with a split-off energy of 831 meV, though the levels' orbitals weren't examined.", "Without the coupling, the conduction edge isn't a threefold level that lies clear of the other bands, so it gets no split-off energy.", "Spins at the valence edge: the band's two branches lie within 1 meV of each other. Near Γ they have no splitting that is linear in k, or one with a coefficient under 0.05 eV Å. The fit gives about 0.027, which is too small to be resolved here.", "Spins at the conduction edge: the band's two branches lie 6.7 meV apart. The edge lies 0.014 Å⁻¹ from the zone-boundary point k = (0, 0, 1), where time reversal makes them meet, and 1.8 meV lower than the band there. Near that point they part by 2αk, with a linear coefficient α of 0.25 eV Å across [0 0 1] and next to nothing along it. The spins turn the opposite way to k as k goes round the point, in Dresselhaus's pattern. Their component along any one axis makes up at most 50% of their squared length, with each direction of k weighted by its splitting squared. Rashba's pattern makes up 0% of the spins' squared length, with the same weights."]}, "run_times": {"this_property": ["r²SCAN single point, 2 runs (8 atoms): 7 s (36 k-points) and 15 s (144 k-points) on 4 vCPUs (Intel Xeon).", "r²SCAN single point with band energies, 2 runs (8 atoms, 36 k-points): 12 s (bands at 16 k-points) and 19 s (bands at 49 k-points) on 4 vCPUs (Intel Xeon).", "r²SCAN+SOC single point with band energies (8 atoms, 36 k-points, with a search for the band edges over many further k-points): 65 s on 16 vCPUs (Intel Xeon).", "Together these used 21 vCPU-minutes."]}}